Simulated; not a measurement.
{"formula": "Mg2SiO4", "space_group": "Pnma", "property": "the band gap in LAK, TASK, mTASK or HLE17, semilocal stand-ins for a hybrid", "method": {"name": "a meta-GGA made for gaps, starting from the crystal as relaxed in r²SCAN", "program": "VASP 6.6.1", "settings": {"functional": "HLE17"}, "run_in": "HLE17", "in_general": "Each meta-GGA is self-consistent on the ground state's structure and magnetic order, without spin–orbit coupling. In our tests against measured gaps, mean errors for s–p semiconductors and wide-gap insulators were: TASK +0.1 and −0.5 eV, mTASK +0.4 and +0.5, LAK −0.2 and −2.4, HLE17 −0.3 and −1.7, and r²SCAN −0.6 and −2.5. All were low for oxides with empty d shells, and TASK averaged −0.7 in oxides and fluorides. VASP gives the levels, and our own scripts find the band edges. Any check in GPAW calls Libxc through a wrapper of our own for LAK and HLE17, and makes some of its PAW files afresh.", "caveats": ["HLE17's authors scaled its exchange and correlation empirically, partly to match semiconductors' measured band gaps, and this crystal may have been among those used."]}, "values": {"band_gap_in_HLE17_in_eV": 6.13, "excess_of_the_least_direct_gap_over_the_band_gap_in_HLE17_in_eV": 0}, "structure": {"cell": {"a": 10.183, "b": 5.974, "c": 4.752}, "sites": [["Mg", "4a", 0, 0, 0], ["Mg", "4c", 0.2233, 0.25, 0.4911], ["Si", "4c", 0.4062, 0.25, 0.9259], ["O", "4c", 0.0535, 0.25, 0.722], ["O", "4c", 0.4084, 0.25, 0.266], ["O", "8d", 0.163, 0.5326, 0.2765]], "relaxed_in": "r²SCAN", "starting_structure": "a measured one from the Crystallography Open Database"}, "notes_on_the_results": {"notes": ["Band gap in HLE17, by VASP, on the structure that r²SCAN gave: 6.13 eV, direct, at Γ.", "Band gap in r²SCAN itself, by our DFT code in the ground state: 5.66 eV, direct, at Γ."]}, "run_times": {"this_calculation": ["VASP, HLE17 ground state and band-edge search (28 atoms, 36 k-points): 19 min on 16 vCPUs (AMD EPYC)."]}}